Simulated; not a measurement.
{"formula": "CoHF3", "space_group": "P2_1/c", "property": "relaxed structure and formation energy", "method": {"name": "r²SCAN+U+rVV10 (U = 2.3 eV on Co)", "program": "dft", "known_error": "On oxides and halides with a U in our tests, it missed measured formation enthalpies by 0.03 eV per atom and volumes by 2% on average; but in 131 F-rich crystals, r²SCAN+rVV10, mostly without a U, made every volume smaller than the measured one, by 6% on average. Its competing phases and elements may have used any of our builds. Put on one zero, their energies agreed within 0.13 meV per atom in nine of ten, but about one magnetic run in fifty ended in another state."}, "notes": ["A learned potential took the relaxation's first steps, and DFT finished it. No distortion of lower symmetry was looked for, except any that an order of spins or orbitals brings, so the crystal may be unstable against one.", "The hull is built from a list of measured and predicted phases of these elements, in the same method. Most of those were relaxed by a learned potential and then loosely by DFT, which in a few left the potential's cell as it was.", "The energies of the metals with a U, and of O₂, F₂ and Cl₂, each have a shift that is fitted to measured formation enthalpies.", "In our tests on fluorides of Cr and Co, the method favoured the metal's higher valence by about 0.2 eV per metal atom, which bears on the energy above the hull.", "The formation energy leaves out zero-point energy, which matters with so much hydrogen.", "A label such as F1 counts that element's sites, in the structure's order.", "The formation energy is relative to Co's fitted energy, H₂ molecules and F₂'s fitted energy.", "Our list of phases has no other structure of this formula, so none was compared.", "Its gap is called direct or indirect in the zone of the magnetic cell, which is twice as large as the crystal's primitive cell and folds its bands.", "In our tests on five chlorides and bromides, the gap in r²SCAN with a U was up to 1.5 eV too narrow. We have tested no fluoride, whose gap may be several eV too narrow.", "r²SCAN+U+rVV10 can choose the wrong magnetic order, or give one to a crystal that really has none."], "caution": "Some of these results are doubtful; see the notes after them.", "values": {"formation_energy_eV_per_atom": -2.035, "energy_above_hull_meV_per_atom": 35, "band_gap_eV": 3.87, "gap_is_direct": true, "least_direct_gap_eV": 3.87, "density_g_per_cm3": 3.75, "volume_Å3_per_atom": 10.35, "magnetic_order": "antiferromagnetic", "kind_of_order_is_decided_in_this_method": true, "net_moment_μB_per_formula_unit": 0.0, "dimensions_of_bonding": 2, "is_polar": false, "nearest_neighbours_Å": {"H–F": 1.0, "Co–F": 2.01}, "neighbours": {"Co": "6 F at 2.01 to 2.07 Å [CoF₆ octahedron, angles 78 to 100°]", "H": "1 F at 1.00 Å, facing 1 F at 1.36 Å (F–H···F 176°)", "F1": "3 Co (1 at 2.01, 1 at 2.05 and 1 at 2.07 Å)", "F2": "1 H at 1.36 Å (bonded to another atom) and 2 Co at 2.04 Å (Co–F–Co 97°)", "F3": "1 H at 1.00 Å and 1 Co at 2.03 Å"}, "shortest_distances_of_other_pairs_Å": {"Co–Co": 3.06}, "lowest_mixture_of_other_formulas": [{"formula": "CoF2", "space_group": "P4_2/mnm", "share_of_atoms": 0.6, "formation_energy_eV_per_atom": -2.341, "structure_is_from": "the Materials Project"}, {"formula": "HF", "space_group": "Cmc2_1", "share_of_atoms": 0.4, "formation_energy_eV_per_atom": -1.664, "structure_is_from": "our own calculations"}], "energy_above_that_mixture_meV_per_atom": 35}, "structure": {"cell": {"a": 5.465, "b": 5.2, "c": 7.283, "beta": 88.92}, "sites": [["Co", "4e", 0.1059, 0.2421, 0.4087], ["H", "4e", 0.4138, 0.7249, 0.102], ["F", "4e", 0.0671, 0.0815, 0.1595], ["F", "4e", 0.2285, 0.5828, 0.0338], ["F", "4e", 0.4573, 0.1607, 0.845]], "relaxed_in": "r²SCAN+U+rVV10 (U = 2.3 eV on Co)", "before_relaxation": {"source": "a calculated one from the Alexandria database", "space_group": "P2_1/c", "cell": {"a": 5.605, "b": 5.352, "c": 7.395, "beta": 91.42}, "sites": [["Co", "4e", 0.1015, 0.2422, 0.412], ["H", "4e", 0.4148, 0.7115, 0.0959], ["F", "4e", 0.0629, 0.0818, 0.1606], ["F", "4e", 0.2246, 0.5823, 0.0382], ["F", "4e", 0.4479, 0.1771, 0.8555]]}}, "notes_on_the_results": {"notes": ["Through its 6 F, Co shares edges with 2 Co, and corners with 4 Co (Co–F–Co 127 to 129°).", "The strongest bonds, judged by their lengths, form layers, and the shortest contact between those is H–F at 1.36 Å. Between atoms other than H it is F–F at 2.36 Å.", "The relaxed crystal is itself among the listed phases, one from Alexandria.", "Occupations of the d shells' natural orbitals, out of 1 for each spin, with U = 2.3 eV on Co: Co, majority 1.00 × 5 and minority 1.00 × 2, 0.08 × 2, 0.03.", "The electrons with a U may settle in several states, and this is the lowest that a search found in this cell."]}, "run_times": {"relaxation_and_ground_state": ["The learned potential PET-OMat, first guess at the structure, which DFT may not use (20 atoms): 15 s on 4 vCPUs (AMD EPYC).", "r²SCAN+U+rVV10 single point, 6 runs: from 9 s (40 atoms, 12 k-points, spin-polarised, light settings) to 32 s (20 atoms, 48 k-points, spin-polarised) on 4 vCPUs (Intel Xeon), summing to 1.8 min.", "r²SCAN+U+rVV10 single point, 15 runs (spin-polarised, light settings): from 6 s (20 atoms, 60 k-points) to 27 s (20 atoms, 54 k-points) on 16 vCPUs, summing to 3.1 min.", "r²SCAN+U+rVV10 search for the lowest filling of the orbitals, 2 runs (spin-polarised, light settings): 33 s (40 atoms, 8 k-points) and 5.1 min (20 atoms, 12 k-points) on 4 vCPUs (Intel Xeon).", "r²SCAN+U+rVV10 relaxation, 2 runs (20 atoms, spin-polarised): 20 s (54 k-points, 2 steps) and 88 s (48 k-points, 8 steps) on 4 vCPUs.", "r²SCAN+U+rVV10 relaxation, 3 runs (20 atoms, spin-polarised): from 4 s (192 k-points, 2 steps) to 7 s (192 k-points, 4 steps) on one H100 GPU, summing to 16 s.", "r²SCAN+U+rVV10 relaxation (40 atoms, 96 k-points, spin-polarised, 4 steps): 32 s on 16 vCPUs (AMD EPYC).", "r²SCAN+U+rVV10 single point with band energies (40 atoms, 96 k-points, bands at 60 k-points, spin-polarised): 4 s on one H100 GPU.", "r²SCAN+U+rVV10 single point with band energies (40 atoms, 96 k-points, bands at 36 k-points, spin-polarised): 32 s on 16 vCPUs (Intel Xeon 6975P-C).", "Together these used 1.8 vCPU-hours and 20 s of an H100."]}}